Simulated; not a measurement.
{"title": "CH₃F breaking its C–F bond, on bare Ir(111)", "sort": "an etchant's dissociation", "process": "chemical etching, by neutral molecules or atoms in a vacuum, with no ions, light or solvent", "equation": "the surface + CH₃F(g) → CH₃ (on 1 Ir) + F (on 1 Ir)", "notation": "A star marks an atom that is bound to the rest of the solid, a dot a dangling bond, and (g) one molecule or atom in the gas.", "surface": "bare Ir(111).", "molecules": ["CH₃F, fluoromethane"], "series": [{"series": "A molecule breaks one of its bonds on a bare surface (the surface: bare Ir(111))", "what_changes": "the etchant", "here": "CH₃F"}, {"series": "A molecule breaks one of its bonds on a bare surface (the etchant: CH₃F)", "what_changes": "the surface and its site", "here": "bare Ir(111)"}], "method": {"slab": "The slab was cut from the bulk crystal, with 4 atomic layers. The lowest 2 are held at the bulk's places. For this record DFT relaxed all but the 32 held atoms of the slab's 64 (Ir₆₄), in a periodic cell of 10.84 by 10.84 Å at 120° (1.02 nm²) that is 25 Å high.", "dft": "Plane-wave PAW DFT, with a cutoff of 570 eV (around which the plane waves fade out), a 3×3 mesh of k-points shifted from Γ by 0.5 and 0.5 of a step, Gaussian smearing of 0.2 eV and a dipole correction. Each gas is one molecule in a box, at the same cutoff. Structures were converged on r²SCAN+rVV10's own forces, to 0.03 eV/Å unless a doubt says otherwise, by our optimiser, in which a learned potential only chooses the next point. Each energy is then a single point with a search for lower electronic states, magnetic ones included. The values in rev-vdW-DF2 and RPBE are such single points on r²SCAN+rVV10's structures, and not those methods' own minima or saddles. RPBE has no dispersion term, so can put a state that dispersion binds, as it does a large adsorbed molecule, far too high.", "search": "Paths were searched with the potential PET-MAD (PET-MAD-S 1.6, learned from r²SCAN without spin), with D3(BJ) added. From 2 choices of reacting atoms it relaxed 301 poses with the bonds half made, tried to climb from 28 of them to saddles, and drove the bonds from 30 other starts, and found 6 paths, repeats included. The choices were of these sorts: with only F drawn to Ir; with F drawn to Ir and C to Ir. 3 of the lowest paths were then tried in DFT. A path, or another reaction altogether, may exist. Beside those counts, a second search from 29 new starts, with another learned potential, offered DFT one further path. The lowest product was sought from poses of the whole gas, and then by 420 relaxations in another learned potential, with the fragments set down at random sites or as in like cases' products. DFT relaxed 2 of the forms that those searches gave. The times that are listed leave out those searches' runs on the potentials.", "zero_point_terms": "They are harmonic, from the vibrations of 6 atoms at and around the reacting bonds, with all the others held.", "warnings": "The optimiser's points go through the program's interface for dynamics, which can warn of a trajectory's energy whenever the search jumps to an unrelated structure. A real change of electronic state at a given structure shows against its single point, and is then listed as a doubt."}, "known_errors": ["This sort of step hasn't been checked against measurements. Where 17 saddles from the same search were set against experiments, mostly for small molecules on silicon and metals, r²SCAN+rVV10's energy from the gas was off by 0.38 eV on average (70% of their mean size), and too low in 16. In a related check of 14 measured bonds of H, O, Cl and I atoms to metals, r²SCAN+rVV10 overbound by a mean 12% (28% in the four with a halogen), where RPBE erred by 5%.", "In a random 44 steps with a whole barrier, a harder search from another seed moved that by a mean 0.04 eV (3%), and lowered no highest saddle by over 0.05 eV, but in two it found only a barrier 0.3 or 0.5 eV (5 or 48%) higher. Of eight with a partial or stray path, it lowered one by 1.05 eV (75% of those barriers' mean). Of 11 with no barrier, it gave a saddle in one. ", "Energies are electronic ones, extrapolated to no smearing, with no zero-point, thermal or entropy terms and no spin–orbit coupling. They hold for this slab and coverage, and the slab's size wasn't varied for this case.", "In tests on other adsorbates, a slab of six planes bound them more strongly than this one, by a mean 0.11 eV in r²SCAN+rVV10 (5% for CO)."], "reacting_bonds": {"mechanism_searched": "One C–F bond parts. The halves were drawn towards open atoms of the surface, but are free to end anywhere, or to part further.", "where_the_product's_search_began": "with only F drawn to Ir", "bonds_to_break": ["F69–C65"], "pairs_that_the_search_drew_together": ["Ir49–F69"]}, "outcome": "No path for this step was found, so the barrier is unknown. The search ended thus: “It reacted in another way first.” The product is the lowest that a separate search with the potential found, relaxed by DFT.", "values": [{"quantity": "barrier", "definition": "No path was found.", "eV": null}, {"quantity": "adsorption energy", "definition": "The energy of the adsorbed complex less that of the reactants apart. It's negative where the gas binds, before it reacts. Only places near the reacting sites were searched.", "eV": {"r²SCAN+rVV10": -0.34, "rev-vdW-DF2": -0.2, "RPBE": 0.23}, "agreement": "The slab's 2 methods with dispersion agree on the sign, and span 0.14 eV, or 41% of r²SCAN+rVV10's value. RPBE, without dispersion, has the opposite sign to r²SCAN+rVV10.", "zero_point_term_to_add_eV": {"r²SCAN+rVV10": 0.03}}, {"quantity": "reaction energy", "definition": "The energy of the surface after the step less that of the reactants apart. It's negative where the step releases energy.", "eV": {"r²SCAN+rVV10": -0.77, "rev-vdW-DF2": -0.54, "RPBE": 0.11}, "agreement": "The slab's 2 methods with dispersion agree on the sign, and span 0.23 eV, or 30% of r²SCAN+rVV10's value. RPBE, without dispersion, has the opposite sign to r²SCAN+rVV10.", "zero_point_term_to_add_eV": {"r²SCAN+rVV10": -0.05}}], "states": {"about": "All of these are r²SCAN+rVV10's, unless a key names another method. An atom's number is its place in the cell, and a bonded neighbour is any atom within about 1.3 times the sum of the covalent radii, which at a saddle can be a mere contact. Energies count from the surface before the step, with any arriving gas far away. Stiff vibrations are the harmonic ones above 1300 cm⁻¹, of the atoms around the reacting bonds alone. Where a molecule has no bound empty level, its LUMO is a state of its box. A d band's centre is taken from 10 eV below the Fermi level to 5 eV above. The dipole is the whole cell's, and is positive where its positive end is on top.", "in_order": [{"state": "the surface before the step", "is": "a minimum", "bonded_neighbours_Å": {"Ir49": "9 Ir at 2.68 to 2.71"}, "bader_charges_e": {"Ir49": -0.07}, "work_function_eV": 5.63, "d_band_centres_from_the_fermi_level_eV": {"Ir49": -2.39}, "dipole_e_Å": 0.01}, {"state": "the arriving gas", "is": "a molecule of CH₃F", "lengths_Å": {"F69–C65": 1.39}, "stiff_vibrations_per_cm": [1481, 1491, 1491, 3025, 3110, 3112], "bonded_neighbours_Å": {"C65": "H67 1.09, H68 1.09, H66 1.09, F69 1.39", "F69": "C65 1.39"}, "bader_charges_e": {"C65": 0.62, "F69": -0.67}, "homo_lumo_gap_eV": {"r²SCAN+rVV10": 8.36}}, {"state": "the adsorbed complex", "is": "a minimum off the path, the lowest that was found with the gas whole, which may lie at another site", "energy_eV": -0.34, "lengths_Å": {"F69–C65": 1.41, "F69–Ir49": 2.59, "C65–Ir49": 3.49}, "stiff_vibrations_per_cm": [1461, 1471, 1472, 3020, 3107, 3134], "bonded_neighbours_Å": {"Ir49": "9 Ir at 2.68 to 2.72", "C65": "H68 1.09, H66 1.09, H67 1.09, F69 1.41", "F69": "C65 1.41"}, "bader_charges_e": {"Ir49": 0.04, "C65": 0.55, "F69": -0.68, "sum over the atoms from the gas": -0.01}, "work_function_eV": 5.04, "dipole_e_Å": 0.34}, {"state": "the surface after the step", "is": "a minimum", "energy_eV": -0.77, "lengths_Å": {"F69–C65": 2.96, "Ir49–F69": 1.95}, "stiff_vibrations_per_cm": [1408, 1423, 3009, 3104, 3126], "bonded_neighbours_Å": {"Ir49": "F69 1.95, 9 Ir at 2.69 to 2.76", "C65": "H67 1.09, H68 1.09, H66 1.09, Ir53 2.11", "F69": "Ir49 1.95"}, "bader_charges_e": {"Ir49": 0.33, "C65": -0.15, "F69": -0.6, "sum over the atoms from the gas": -0.67}, "work_function_eV": 5.75, "dipole_e_Å": -0.05, "other_bonds_since_the_reactants": "Ir53–C65 formed"}]}, "structures": {"about": "Positions in Å of the reacting groups and the atoms that hold them, with the vacuum along +z. The minima and saddles are r²SCAN+rVV10's. The slab is periodic in its plane, so two bonded atoms may be printed a cell apart.", "the surface before the step": "Ir49 0.00 6.26 12.57; Ir53 2.71 6.26 12.57", "the surface after the step": "Ir49 -0.02 6.26 12.63; Ir53 2.74 6.26 12.67; C65 2.81 6.28 14.78; H66 2.69 5.25 15.14; H67 1.98 6.88 15.13; H68 3.76 6.68 15.12; F69 -0.15 6.25 14.57"}, "run_times": ["search for the step's paths with the learned potential PET-MAD and D3(BJ), 2 runs (69 atoms): 3,272 to 4,246 s each on 16 vCPUs (AMD EPYC).", "starts for a second search with the learned potential PET-MAD and D3(BJ), 2 runs (69 atoms): 142 to 309 s each on 8 vCPUs (AMD EPYC).", "searches for saddles and their ends with a learned potential, and not DFT, 2 runs (69 atoms): 49 to 70 s each on one shared H100.", "r²SCAN+rVV10 relaxation, with the learned potential PET-MAD choosing the steps, 8 runs (64 to 69 atoms): 159 to 533 s each on 16 vCPUs (AMD EPYC, Intel Xeon, Intel Xeon 6975P-C, Intel Xeon Platinum 8259CL).", "r²SCAN+rVV10 single point, with a search for lower electronic states, 8 runs (64 to 69 atoms): 547 to 1,966 s each on 16 vCPUs (AMD EPYC, Intel Xeon, Intel Xeon 6975P-C).", "r²SCAN+rVV10 relaxation of a molecule in the DFT code, with the learned potential PET-MAD choosing the steps (5 atoms): 12 s on 8 vCPUs (AMD EPYC).", "r²SCAN+rVV10 single point of a molecule in the DFT code, with a search for lower electronic states (5 atoms): 22 s on 8 vCPUs (AMD EPYC).", "r²SCAN+rVV10 search for saddles and their ends in the DFT code, with the learned potential PET-MAD choosing the steps, 2 runs (69 atoms): 3,426 to 6,317 s each on 16 vCPUs (AMD EPYC).", "search for the lowest product with the learned potential PET-MAD and D3(BJ) (69 atoms): 295 s on 16 vCPUs (AMD EPYC).", "rev-vdW-DF2 single point of a molecule in the DFT code, with a search for lower electronic states (5 atoms): 15 s on 8 vCPUs (AMD EPYC).", "RPBE single point of a molecule in the DFT code, with a search for lower electronic states (5 atoms): 9 s on 8 vCPUs (AMD EPYC).", "rev-vdW-DF2 single point, with a search for lower electronic states, 6 runs (64 to 69 atoms): 259 to 479 s each on 16 vCPUs (AMD EPYC, Intel Xeon).", "RPBE single point, with a search for lower electronic states, 6 runs (64 to 69 atoms): 350 to 669 s each on 16 vCPUs (AMD EPYC, Intel Xeon 6975P-C, Intel Xeon Platinum 8488C).", "r²SCAN+rVV10 force constants by finite differences in the DFT code, 6 runs (64 to 69 atoms): 224 to 1,857 s each on 16 vCPUs (AMD EPYC, AMD EPYC 9R45, Intel Xeon).", "r²SCAN+rVV10 force constants by finite differences in the DFT code (5 atoms): 70 s on 8 vCPUs (AMD EPYC).", "single points on a second search's paths with the learned potential PET-MAD and D3(BJ) (69 atoms): 19 s on 4 vCPUs (Intel Xeon)."]}